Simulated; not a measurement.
{"formula": "Cu2IrO5", "space_group": "C2/c", "property": "a calculation that gave no result", "of": {"calculation": "the electrons' response", "settings": {"functional": "hse06"}}, "method": {"name": "the electrons' response in HSE06, for the crystal as relaxed in r²SCAN", "program": "dft"}, "notes": ["The remaining notes are on the crystal's structure and ground state.", "r²SCAN binds monovalent Cu in oxides too weakly against divalent Cu and the metal, by about 0.1 eV for each Cu atom in our test against measurement. So it makes Cu₂O unstable against CuO and Cu, though the real one is stable.", "Without a U, r²SCAN can turn an insulating oxide or halide with moments into a metal.", "r²SCAN can give a metal moments that are too large, or that the real one lacks, and can choose the wrong order."], "caution": "The crystal's structure or ground state is in some doubt; see the notes after the results.", "structure": {"cell": {"a": 9.669, "b": 5.281, "c": 6.977, "beta": 111.84}, "sites": [["Cu", "8f", 0.1281, 0.4767, 0.2183], ["Ir", "4a", 0, 0, 0], ["O", "4e", 0, 0.8306, 0.25], ["O", "8f", 0.0781, 0.3366, 0.4507], ["O", "8f", 0.1899, 0.1389, 0.1454]], "relaxed_in": "r²SCAN", "starting_structure": "a calculated one from the Alexandria database"}, "ground_state": {"method": "r²SCAN", "program": "dft", "energy_above_hull_meV_per_atom": 70, "magnetic_order": "antiferromagnetic"}, "notes_on_the_results": {"notes": ["The electrons settled in another magnetic state.", "The remaining notes are on the crystal's structure and ground state.", "In its magnetic order, a distortion strains the crystal by up to 1.0% and shifts atoms by up to 0.05 Å, which is averaged out in the structure that is given."]}, "run_times": {"this_calculation": ["HSE06 single point (32 atoms, 24 k-points, spin-polarised): 2.1 min on 16 vCPUs (AMD EPYC).", "HSE06 DFPT permittivity and Born charges with their ground state, with its SCF unconverged (32 atoms, 24 k-points, spin-polarised): 2.4 min on 32 vCPUs (AMD EPYC).", "HSE06 DFPT permittivity and Born charges with their ground state (32 atoms, 24 k-points, spin-polarised): 4.4 h on 32 vCPUs (AMD EPYC).", "Together these used 143 vCPU-hours."]}}